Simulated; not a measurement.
{"material": "amorphous B₅₄Si₃₁Ti₁₅ oxide", "nominal_atomic_percent": {"B": 19.78, "O": 63.37, "Si": 11.36, "Ti": 5.49}, "how_its_cells_were_made": "The learned potential PET-MAD-S 1.6 cooled 6 melts of about 101 atoms (starting temperature 4000 to 4400 K) at 110 to 120 K/ps, with its pressure corrected to DFT's, to 45% of their starting temperature, and then to 300 K in a few ps. VASP, in r²SCAN+rVV10 without spin, then relaxed each glass's atoms and volume at 0 K. Springs kept the hot anions from pairing. So fast a quench leaves more disorder than a real glass has, and the composition may really crystallise or unmix.", "cell": "Number 5 of 6. One cell's values scatter about the glass's.", "atoms_in_the_cell": {"B": 20, "O": 64, "Si": 11, "Ti": 6}, "structure": {"method": "A learned potential's quench, last relaxed in r²SCAN+rVV10 by our DFT code.", "cubic_cell_side_angstrom": 11.099, "positions_angstrom": {"B": [[0.81, 8.77, 0.96], [6.98, 10.68, 7.91], [7.81, 10.88, 10.15], [4.78, 4.26, 7.6], [2.44, 6.13, 1.53], [5.43, 8.59, 10.99], [9.36, 9.01, 4.37], [7.81, 4.22, 5.24], [6.14, 7.96, 4.05], [8.64, 0.11, 1.15], [8.77, 2.72, 9.02], [5.0, 3.64, 9.89], [2.89, 9.9, 5.24], [1.88, 7.33, 10.63], [9.35, 6.92, 8.09], [0.57, 3.85, 6.31], [5.82, 1.38, 10.35], [11.05, 9.98, 2.84], [7.13, 3.39, 7.24], [2.91, 2.33, 4.27]], "O": [[0.73, 9.9, 1.73], [8.7, 10.47, 11.09], [7.71, 0.27, 7.01], [0.15, 3.48, 5.07], [5.63, 10.52, 7.8], [9.3, 3.51, 9.98], [5.99, 9.52, 0.72], [5.13, 10.82, 2.78], [11.05, 2.76, 2.67], [2.58, 8.86, 4.39], [1.95, 10.27, 6.15], [10.26, 1.08, 6.1], [4.8, 0.55, 10.03], [8.48, 3.45, 1.86], [4.51, 3.39, 8.63], [0.78, 9.21, 8.22], [8.78, 10.16, 4.79], [9.25, 6.42, 9.36], [2.69, 7.14, 2.42], [1.25, 6.93, 9.49], [0.0, 11.07, 3.61], [4.81, 8.98, 9.84], [4.1, 10.54, 5.18], [8.22, 7.21, 7.36], [2.16, 7.26, 7.11], [2.58, 6.37, 0.19], [0.09, 5.81, 3.54], [7.69, 10.95, 2.1], [8.44, 5.36, 5.63], [7.63, 10.16, 9.02], [1.88, 1.5, 4.65], [3.03, 6.28, 4.9], [9.54, 1.1, 1.35], [10.19, 8.94, 3.24], [6.87, 8.81, 3.26], [10.59, 7.08, 7.52], [6.01, 4.15, 6.99], [5.0, 4.94, 10.3], [9.24, 7.81, 4.98], [7.13, 0.97, 10.41], [7.53, 3.07, 8.49], [1.78, 8.63, 0.01], [6.47, 0.72, 4.74], [4.18, 1.86, 4.11], [0.87, 0.69, 8.06], [11.05, 7.74, 1.15], [5.64, 5.2, 1.86], [5.5, 7.28, 0.22], [5.55, 2.68, 10.68], [7.42, 5.44, 0.2], [9.49, 1.64, 8.58], [4.86, 7.75, 3.7], [9.13, 1.81, 3.93], [0.18, 3.14, 7.42], [1.39, 4.9, 6.48], [6.67, 7.35, 5.16], [1.97, 4.92, 1.89], [7.11, 4.13, 4.1], [3.91, 5.19, 7.14], [8.35, 6.31, 2.72], [2.62, 3.64, 4.03], [7.91, 3.11, 6.12], [10.17, 5.39, 0.97], [3.09, 10.43, 8.5]], "Si": [[5.82, 5.73, 0.34], [3.28, 7.5, 3.87], [4.95, 0.44, 4.23], [0.91, 7.61, 8.08], [2.65, 5.88, 6.41], [10.75, 1.62, 7.57], [9.47, 2.32, 2.41], [6.39, 9.98, 2.21], [1.69, 10.44, 7.73], [4.58, 10.38, 9.05], [8.12, 6.95, 5.76]], "Ti": [[7.37, 4.83, 2.44], [9.12, 5.17, 10.65], [8.18, 0.68, 5.3], [10.16, 6.64, 2.33], [1.03, 4.23, 3.29], [0.06, 1.54, 4.5]]}}, "density": {"method": "The volume that VASP's r²SCAN+rVV10 gave after the learned potential's quench.", "known_error": "It was 4% from the measured density (root mean square) in 45 oxide glasses and dense films.", "g_per_cm3": 2.23}, "thermal_conductivity": {"method": "Calculated by the harmonic theory of Allen and Feldman, in r²SCAN+rVV10 without spin, by our plane-wave PAW DFT code. That relaxed the cell's atoms again at its volume, to 0.003 eV/Å, and found its force constants by perturbation theory, at 500 eV and Γ. They were interpolated to 4×4×4 wavevectors, with the long-ranged forces of the Born charges. A mode's diffusivity sums its couplings to the others by the heat flux, and we gave that sum's delta function a Gaussian's standard deviation of 1.7 meV, which is four spacings of the lower half of the modes. The modes have Bose–Einstein statistics, and the structure is frozen at every temperature. Anharmonicity, the long free paths of sound waves, any electrons' heat and a film's interfaces are left out.", "known_error": "It usually reads low, and it failed its check on films. For about 55 bulk oxide glasses at room temperature, it gave a median 0.8 of the measured value, and 0.65 to 1.1 for eight in ten. About a quarter of those were measured as diffusivities, which we multiplied by our own heat capacities. For 19 oxide and nitride films the median was 0.8 too, but that range was 0.5 to 1.6, and it predicted the changes between one laboratory's films no better than assuming none. In–Zn and In–Ga–Zn oxides read 0.45 to 0.75, and no oxide of Hf or Zr could be checked. Other temperatures are nearly unchecked, and the cold values can be much lower still, as Si₃N₄'s was at 100 K.", "at_300_k_w_per_m_k": 0.671, "along_x_y_and_z_at_300_k_w_per_m_k": [0.656, 0.697, 0.661], "by_temperature_w_per_m_k": {"100 K": 0.353, "150 K": 0.47, "200 K": 0.555, "250 K": 0.62, "300 K": 0.671, "400 K": 0.748, "500 K": 0.803, "600 K": 0.843}}, "dielectric_response": {"method": "Perturbation theory in r²SCAN+rVV10 by our DFT code, on a shifted 2×2×2 mesh, with the ions' part from the harmonic modes at Γ. One soft mode can dominate that part in a cell.", "known_error": "These weren't themselves checked against measurements. In 356 oxide cells both constants were a median 2% above those of a method in VASP, whose static constant erred by about 25% against measured oxides. That one was 1.6 to 1.8 times too high for five of nine films with much La or Zr, and only 0.4 to 0.6 of the four highest measured constants, those of Nb₂O₅, SrTa₂O₆, LaLuO₃ and a bismuth borate.", "electronic_dielectric_constant": 2.51, "static_dielectric_constant": 5.01, "mean_born_charges_e": {"B": 2.39, "O": -1.73, "Si": 3.46, "Ti": 4.09}}, "run_times": ["r²SCAN+rVV10 relaxation, perturbation theory with a field and Allen–Feldman sums in our DFT code (101 atoms): 408 s on 16 vCPUs (AMD EPYC)."]}